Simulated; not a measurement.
{"formula": "MgGeO3", "space_group": "R-3", "property": "spin–orbit splittings at the band edges", "method": {"name": "r²SCAN with spin–orbit coupling", "program": "dft", "known_error": "In our tests on 11 semiconductors with no atom heavier than tellurium, r²SCAN's split-off energies were typically 5% under the measured ones (in Carrier and Wei, arXiv:cond-mat/0403409), while its gaps are usually too narrow, and its spin splittings have had only one test against measurement (Sakano et al., arXiv:1205.3005)."}, "notes": ["The bands, and so the gap, were made self-consistent with spin–orbit coupling, with no atom moved.", "The crystal has an inversion, which with time reversal keeps every level twofold, so no band's spins are split.", "Coordinates of k are in the reciprocal axes of the conventional cell.", "The remaining notes are on the crystal's structure and ground state.", "The measured crystal that matches it was made under high pressure, and may be only metastable at normal pressure.", "A real form can lie above another if it is made at high pressure or temperature. DFT can also misrank two forms, as r²SCAN puts rutile above anatase, and hcp Co above bcc.", "The gap in r²SCAN is typically 20 to 30% too narrow, by our tests."], "caution": "The crystal's structure or ground state is in some doubt; see the notes after the results.", "values": {"r²SCAN_gap_without_the_coupling_eV": 4.86, "r²SCAN_gap_with_the_coupling_eV": 4.86, "valence_top_at": "near k = (0.15, 0.15, 0.03)", "conduction_bottom_at": "Γ", "valence_spin_splitting_meV": 0, "valence_spin_splitting_coefficient_α_eV_Å": 0, "conduction_spin_splitting_meV": 0, "conduction_spin_splitting_coefficient_α_eV_Å": 0}, "measured": ["Measured on MgGeO3 (Pbca): optical gap 5.68 eV (polycrystal, 295 K, diffuse reflectance)."], "structure": {"cell": {"a": 4.943, "c": 13.749}, "sites": [["Mg", "6c", 0, 0, 0.1415], ["Ge", "6c", 0, 0, 0.3463], ["O", "18f", 0.0175, 0.3759, 0.9227]], "relaxed_in": "r²SCAN", "starting_structure": "a measured one from the Crystallography Open Database"}, "ground_state": {"method": "r²SCAN", "program": "dft", "energy_above_hull_meV_per_atom": 9, "magnetic_order": "none"}, "notes_on_the_results": {"notes": ["Without the coupling, neither edge is a threefold level that lies clear of the other bands, so no split-off energy is given.", "The remaining notes are on the crystal's structure and ground state.", "The crystal lies 9 meV per atom above another structure of this formula, a measured one (COD 9000963) in space group C2/c."]}, "run_times": {"this_property": ["r²SCAN+SOC single point with band energies (10 atoms, 100 k-points, with a search for the band edges): 23 s on 16 vCPUs (AMD EPYC)."]}}